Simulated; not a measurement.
{"formula": "ScNiGe", "space_group": "Pnma", "property": "plasma frequency and Fermi velocity", "method": {"name": "r²SCAN", "program": "The DFT code and BoltzTraP2 26.3.1", "known_error": "In our tests on 28 metals, its plasma frequencies missed the measured ones by 13% in the median and were mostly too high, most of all in the magnets Fe and FeSn, at 1.7 and 2.6 times the measured."}, "notes": ["BoltzTraP2 interpolated the bands from 1260 irreducible k-points. The sums over the Fermi surface are at 300 K, without spin–orbit coupling. The plasma frequency is Drude's, unscreened. All electrons are taken to have one mean free path λ, which isn't calculated. Correlations that make electrons heavier are left out."], "caution": "The crystal's structure or ground state is in some doubt; see the notes after the results.", "structure": {"cell": {"a": 6.464, "b": 4.064, "c": 7.034}, "sites": [["Sc", "4c", 0.0063, 0.25, 0.2078], ["Ni", "4c", 0.3126, 0.25, 0.9207], ["Ge", "4c", 0.2044, 0.25, 0.5927]], "relaxed_in": "r²SCAN", "starting_structure": "a calculated one from the Materials Project"}, "values": {"plasma_frequency_eV": 3.54, "rms_fermi_velocity_1e5_m_per_s": 4.11, "resistivity_times_mean_free_path_1e-16_ohm_m2": 16.9, "lowest_plasma_frequency_eV": 2.82, "highest_plasma_frequency_eV": 4.45, "resistivity_times_mean_free_path_along_best_axis_1e-16_ohm_m2": 10.6, "resistivity_times_mean_free_path_along_worst_axis_1e-16_ohm_m2": 30.7}, "ground_state": {"method": "r²SCAN", "program": "dft", "energy_above_hull_meV_per_atom": 0, "magnetic_order": "none"}, "notes_on_the_results": {"notes": ["The plasma frequency is 4.45 eV along b, 3.15 along a and 2.82 along c, with a root mean square of 3.54.", "The resistivity times λ is 10.6 × 10⁻¹⁶ Ω m² along b, 19.9 along a and 30.7 along c, with a harmonic mean of 16.9.", "The remaining notes are on the crystal's structure and ground state.", "Learned potentials relaxed some other structures of this formula and put them higher, and DFT didn't calculate them, so one may still be lower."]}, "run_times": {"this_property": ["r²SCAN single point with band energies, 7 runs (12 atoms, 224 k-points): from 9 s (bands at 81 k-points) to 38 s (bands at 1,260 k-points) on 16 vCPUs (AMD EPYC), summing to 1.8 min.", "BoltzTraP2, band interpolation and Boltzmann transport, 4 runs (12 atoms, 6 bands): from 4 s (204 irreducible k-points) to 11 s (1,260 irreducible k-points) on 4 vCPUs (AMD EPYC), summing to 25 s.", "Together these used 31 vCPU-minutes."]}}